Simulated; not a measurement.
{"formula": "LiAcPt2Ge2", "space_group": "P-3m1", "property": "band gap", "method": {"name": "HSE06, without phonons or spin–orbit coupling", "program": "dft", "known_error": "In our tests HSE06 closed several narrow gaps, of up to 0.3 eV, and an optical one of 0.75 eV. A zero can also be false where the real crystal has a lower symmetry."}, "values": {"band_gap_eV": 0.0, "band_gap_with_spin_orbit_eV": null}, "structure": {"cell": {"a": 4.364, "c": 7.187}, "sites": [["Li", "1a", 0, 0, 0], ["Ac", "1b", 0, 0, 0.5], ["Pt", "2d", "1/3", "2/3", 0.1877], ["Ge", "2d", "1/3", "2/3", 0.8228]], "relaxed_in": "r²SCAN", "starting_structure": "a calculated one from the Alexandria database"}, "ground_state": {"method": "r²SCAN", "program": "dft", "energy_above_hull_meV_per_atom": 9, "band_gap_eV": 0.0, "band_gap_with_spin_orbit_eV": 0.0, "magnetic_order": "none"}, "notes_on_the_results": {"notes": ["HSE06 with spin–orbit coupling wasn't run, since so plain a metal would have no gap with it either."]}, "run_times": {"this_property": ["HSE06 single point with band energies (6 atoms, 144 k-points, bands at 6 k-points): 43 s on 16 vCPUs (Intel Xeon)."]}}